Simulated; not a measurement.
{"formula": "CuGaTe2", "space_group": "I-42d", "property": "the band gap as a Kohn–Sham gap plus an explicit derivative discontinuity", "method": {"name": "the GLLB-SC potential, starting from the crystal as relaxed in r²SCAN+rVV10", "program": "GPAW 26.7.0", "run_in": "GLLB-SC", "in_general": "Kuisma and colleagues' potential (2010) models exact exchange, and jumps when an electron is added. It runs self-consistently on the ground state's structure, in any antiferromagnetic order, without spin–orbit coupling. Against measured gaps (Tran and Blaha's list, 2017), at measured cells, ours err by 0.35 eV without bias for 29 common s–p semiconductors. They average 0.8 eV too high for 19 wide-gap insulators, and 0.9 too low for four copper(I) compounds. GPAW gives the levels and the discontinuity, and our own scripts find the band edges. Any check in JDFTx uses pseudopotentials from an atomic solver of our own, since it can't read GPAW's files."}, "values": {"band_gap_in_GLLB-SC_in_eV": 1.03, "excess_of_the_least_direct_gap_over_the_band_gap_in_GLLB-SC_in_eV": 0}, "structure": {"cell": {"a": 6.002, "c": 11.954}, "sites": [["Cu", "4a", 0, 0, 0], ["Ga", "4b", 0, 0, 0.5], ["Te", "8d", 0.2382, 0.25, 0.125]], "relaxed_in": "r²SCAN+rVV10", "starting_structure": "a calculated one from the Materials Project"}, "notes_on_the_results": {"notes": ["Band gap in GLLB-SC, by GPAW, on the structure that r²SCAN+rVV10 gave: 1.03 eV, direct, at Γ.", "The Kohn–Sham levels lie 0.76 eV apart, and the derivative discontinuity raises the empty ones by 0.27 eV.", "Band gap in r²SCAN+rVV10 itself, by our DFT code in the ground state: 0.78 eV, direct, at Γ."]}, "run_times": {"this_calculation": ["GPAW, GLLB-SC ground state and band-edge search (8 atoms, 5×5×5 k-mesh): 70 s on 16 vCPUs (AMD EPYC)."]}}